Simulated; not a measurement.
{"formula": "CeAu2In", "space_group": "Fm-3m", "property": "orbital make-up of the electronic states", "method": {"name": "r²SCAN, with Löwdin's projections of the states", "program": "our DFT code", "known_error": "In our tests on 61 crystals, our DFT code and VASP agreed within 0.05 eV on a centre and 1 point on a share nine times in ten, but another choice of orbitals often changes a share by 10 to 60% of itself, and typically moves a centre by 0.1 eV, or by 0.3 for an early metal's d and 0.7 for a metal's p."}, "notes": ["Our DFT code projects the states on free atoms' orbitals, made orthogonal by Löwdin's method, and our own script averages over energy, so counts and shares are approximate.", "A shell's centre is the mean energy of the middle 80% of its filled states, over all its element's atoms, and its marks are the means around their 10% and 90% points. Its count includes its share of the bonds, so a formally empty shell has one too.", "Energies are from the Fermi level, and states are counted down to −12 eV, or −17 for Ce 5d, In 5s and In 5p. A shell may have gaps between its marks, so its centre is a mean and needn't be a level. Weight in a distant band can pull a mark far out, and the centre too.", "Densities of states are of both spins, and are converged to about 5%, except beside narrow peaks and in dips. Those at the Fermi level are averaged over about 0.1 eV, so beside a steep edge they take in its tail.", "The rest of the states lies in shells that aren't named, such as most elements' outer s, or in no orbital, as between the atoms. Most metals' empty p shells aren't projected on, so their neighbours' counts and shares take in part of that weight.", "The d shell of Ce is wide enough to take in part of the neighbours' states, so its weight in the filled states and at the Fermi level can be too high.", "These states are calculated without spin–orbit coupling, which would split Au 5d, Ce 4f and In 5p.", "The remaining notes are on the crystal's structure and ground state.", "r²SCAN leaves the 4f electron of trivalent Ce at the Fermi level, which can make an insulator a metal. A partly filled 4f shell has several states in r²SCAN, and a calculation can end in one that is up to 0.1 eV per atom above the lowest.", "r²SCAN can give a metal moments that are too large, or that the real one lacks, and can choose the wrong order."], "caution": "The crystal's structure or ground state is in some doubt; see the notes after the results.", "values": {"filled_shells": {"Ce 5d": {"electrons_per_atom": 2.4, "centre_eV": -2.9, "lower_mark_eV": -6.0, "upper_mark_eV": -0.3}, "Ce 4f": {"electrons_per_atom": 1.1, "centre_eV": -0.45, "lower_mark_eV": -2.7, "upper_mark_eV": -0.1}, "Au 5d": {"electrons_per_atom": 9.6, "centre_eV": -4.6, "lower_mark_eV": -5.4, "upper_mark_eV": -3.6}, "In 5s": {"electrons_per_atom": 1.3, "centre_eV": -5.46, "lower_mark_eV": -7.5, "upper_mark_eV": -1.6}, "In 5p": {"electrons_per_atom": 2.2, "centre_eV": -2.63, "lower_mark_eV": -5.6, "upper_mark_eV": -0.3}}, "states_at_the_fermi_level_per_eV_per_atom": 0.58, "mean_states_per_eV_per_atom_in_ranges_from_the_fermi_level": {"−1.5 to 0 eV": 0.59, "−0.3 to 0 eV": 0.98, "0 to 0.3 eV": 0.48, "0 to 1.5 eV": 1.55}, "shares_at_the_fermi_level_percent": {"Ce 4f": 33, "Ce 5d": 28, "In 5p": 23, "Au 5d": 8, "In 5s": 1, "the rest": 8}, "states_at_the_fermi_level_per_eV_per_atom_of_its_element": {"Ce 5d": 0.66, "Ce 4f": 0.76, "Au 5d": 0.09, "In 5s": 0.025, "In 5p": 0.53}}, "structure": {"cell": {"a": 7.119}, "sites": [["Ce", "4a", 0, 0, 0], ["Au", "8c", 0.25, 0.25, 0.25], ["In", "4b", 0.5, 0.5, 0.5]], "relaxed_in": "r²SCAN", "starting_structure": "a measured one from the Crystallography Open Database"}, "ground_state": {"method": "r²SCAN", "program": "our DFT code", "energy_above_hull_meV_per_atom": 1, "magnetic_order": "antiferromagnetic", "kind_of_order_is_decided_in_this_method": false}, "notes_on_the_results": {"notes": ["Within 1.5 eV of the Fermi level the density of states, per eV and atom and averaged over about 0.1 eV, is highest (5.46) at the upper end of that range. Within 1.5 eV of the Fermi level it is lowest (0.25) at −1.20 eV.", "The remaining notes are on the crystal's structure and ground state.", "One compound that might be among its lowest competing phases, Ce₂Au₃In₅ (space group Pnma, with 80 atoms in its primitive cell), went uncalculated, so the energy above the hull may be too low.", "The magnetic order is undecided, since the lowest states are too close to rank with confidence."]}, "run_times": {"this_property": ["Our DFT code, r²SCAN single point with density of states (8 atoms, 245 k-points, 1,521-point k-mesh for the density of states, spin-polarised): 22 s on 16 vCPUs (AMD EPYC)."]}}